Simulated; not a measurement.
{"formula": "Ti3TaGa2N2", "space_group": "P3m1", "property": "plasma frequency and Fermi velocity", "method": {"name": "r²SCAN", "program": "The DFT code and BoltzTraP2 26.3.1", "known_error": "In our tests on 28 metals, its plasma frequencies missed the measured ones by 13% in the median and were mostly too high, most of all in the magnets Fe and FeSn, at 1.7 and 2.6 times the measured."}, "notes": ["BoltzTraP2 interpolated the bands from 236 irreducible k-points. The sums over the Fermi surface are at 300 K, without spin–orbit coupling. The plasma frequency is Drude's, unscreened. All electrons are taken to have one mean free path λ, which isn't calculated. Correlations that make electrons heavier are left out."], "structure": {"cell": {"a": 3.001, "c": 13.434}, "sites": [["Ti", "1a", 0, 0, 0], ["Ti", "1a", 0, 0, 0.3214], ["Ti", "1b", "1/3", "2/3", 0.4934], ["Ta", "1b", "1/3", "2/3", 0.8182], ["Ga", "1a", 0, 0, 0.6533], ["Ga", "1b", "1/3", "2/3", 0.1604], ["N", "1c", "2/3", "1/3", 0.407], ["N", "1c", "2/3", "1/3", 0.9164]], "relaxed_in": "r²SCAN", "starting_structure": "a calculated one, made by putting other elements into a structure from the Materials Project or the Crystallography Open Database and relaxing it with the learned potential PET-OMat"}, "values": {"plasma_frequency_eV": 3.53, "rms_fermi_velocity_1e5_m_per_s": 3.71, "resistivity_times_mean_free_path_1e-16_ohm_m2": 16.0, "lowest_plasma_frequency_eV": 2.34, "highest_plasma_frequency_eV": 4.0, "resistivity_times_mean_free_path_along_best_axis_1e-16_ohm_m2": 12.9, "resistivity_times_mean_free_path_along_worst_axis_1e-16_ohm_m2": 30.2}, "ground_state": {"method": "r²SCAN", "program": "dft", "energy_above_hull_meV_per_atom": 59, "magnetic_order": "none"}, "notes_on_the_results": {"notes": ["The plasma frequency is 4.00 eV in the ab plane and 2.34 along c, with a root mean square of 3.53. On their own k-mesh, these sums have 0.45 states per eV and atom at the Fermi level.", "The resistivity times λ is 12.9 × 10⁻¹⁶ Ω m² in the ab plane and 30.2 along c, with a harmonic mean of 16.0."]}, "run_times": {"this_property": ["r²SCAN single point with band energies (8 atoms, 441 k-points, bands at 100 k-points): 23 s on 4 vCPUs (AMD EPYC).", "r²SCAN single point with band energies, 2 runs (8 atoms, 441 k-points): 8 s (bands at 236 k-points) and 13 s (bands at 320 k-points) on 16 vCPUs (AMD EPYC).", "BoltzTraP2, band interpolation and Boltzmann transport, 2 runs (8 atoms, 6 bands): 3 s (236 irreducible k-points) and 4 s (100 irreducible k-points) on 4 vCPUs (AMD EPYC).", "Together these used 7.6 vCPU-minutes."]}}